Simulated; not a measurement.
{"formula": "Hf6MnSi2", "space_group": "P-62m", "property": "magnetic ground state among collinear orders", "method": {"name": "r²SCAN", "program": "dft", "known_error": "On metals of V to Ni other than oxides and halides in our tests, it told rightly whether a magnet has a net moment or is an antiferromagnet in 82 of 96, made strong magnets' net moments 14% too large on average, and gave moments to 13 of 22 that have no magnetic order. Its competing phases and elements may have used any of our builds. Put on one zero, their energies agreed within 0.13 meV per atom in nine of ten, but about one magnetic run in fifty ended in another state."}, "notes": ["The moments are spins alone, and a site's is that within a sphere whose radius is about 0.4 of its atom's shortest bond.", "The values with spin–orbit coupling rest on a further run, with no atom moved and the spins started along c. All the others leave it out.", "The polarisation is averaged over about 0.1 eV.", "Moments that are too large can reverse the polarisation's sign, as they do in iron.", "In our tests r²SCAN made most magnetic metals' net moments too large, a few by over half. A weak moment can be several times too large, and even a large one may not be real."], "caution": "Some of these results are doubtful; see the notes after them.", "values": {"magnetic_order": "ferromagnetic", "kind_of_order_is_decided_in_this_method": true, "net_moment_μB_per_formula_unit": 2.49, "magnetisation_T": 0.17, "site_moments_μB": {"Mn": 2.47}, "spin_polarisation_at_fermi_level_percent": 35, "with_spin_orbit": {"sizes_of_spin_moments_μB": {"Mn": 2.47}, "net_spin_moment_μB_per_formula_unit": 2.4}, "without_it_on_the_same_k_points": {"sizes_of_spin_moments_μB": {"Mn": 2.48}, "net_spin_moment_μB_per_formula_unit": 2.39}, "list_of_orders": [{"order": "parallel spins", "energy_meV_per_magnetic_atom": 0}, {"order": "spins opposed in none of the Mn–Mn pairs at 3.65 Å and 1/3 at 7.34 Å", "energy_meV_per_magnetic_atom": 13.3}, {"order": "spins opposed in none of the Mn–Mn pairs at 3.65 Å and 2/3 at 7.34 Å", "energy_meV_per_magnetic_atom": 25}, {"order": "spins opposed in half of the Mn–Mn pairs at 3.65 Å and 2/3 at 7.34 Å", "energy_meV_per_magnetic_atom": 80}, {"order": "spins opposed in all of the Mn–Mn pairs at 3.65 Å and 2/3 at 7.34 Å", "energy_meV_per_magnetic_atom": 118}]}, "structure": {"cell": {"a": 7.342, "c": 3.649}, "sites": [["Hf", "3f", 0.408, 0, 0], ["Hf", "3g", 0.7477, 0, 0.5], ["Mn", "1a", 0, 0, 0], ["Si", "2d", "1/3", "2/3", 0.5]], "relaxed_in": "r²SCAN", "starting_structure": "a calculated one from the Alexandria database"}, "ground_state": {"method": "r²SCAN", "program": "dft", "energy_above_hull_meV_per_atom": 111}, "notes_on_the_results": {"notes": ["By their coarse meshes of k-points, the list's energies can be several meV off.", "This is the lowest state found from 12 collinear starts. The list's distances and energies, per Mn, are from rougher runs with fewer k-points, on the structure relaxed from parallel spins. With the two compared states relaxed and with the full k-points, the best other state of short period (spins opposed in none of the pairs at 3.65 Å and 2/3 at 7.34 Å) lies 23 meV per Mn higher. An order that turns over less often, as with two layers up and two down, or unevenly, as with one spin in four, lies closer to parallel spins, at +10.5 meV per Mn with the full k-points, but isn't counted as the best other state. The list leaves out further states, from +92 up."]}}